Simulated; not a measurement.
{"formula": "Ni7Pd3", "space_group": "C2/m", "property": "magnetocrystalline anisotropy and orbital moments", "method": {"name": "r²SCAN with spin–orbit coupling, in the projected form, by second variation, summed by tetrahedra, without the spins' canting", "program": "dft", "known_error": "On 20 ferromagnetic metals in our tests, given their measured structures and orders, it had the measured easy direction for 16 and the anisotropy constant within a factor of two for 10, but another order can reverse its sign. r²SCAN has no unique form for spins that can tilt. On 60 random magnets with small cells, in the DFT code but with smearing, older PAW data and coarser k-meshes, the spin–orbit part in its multicollinear form, which we trust less, differed from the projected form's by a median of 21%, and had the other sign for 6."}, "notes": ["The anisotropy field is 2K/M, the magnetic hardness is √(K/μ₀M²), and the bound on the energy product is for a coercivity as large as that field.", "The anisotropy is for 0 K, and includes the dipolar energy. We haven't tested the orbital moments against measurements.", "An element's sites are numbered as they come in the structure.", "The remaining notes are on the crystal's structure and ground state.", "r²SCAN can give a metal moments that are too large, or that the real one lacks, and can choose the wrong order."], "values": {"anisotropy_constant_MJ_per_m3": 0.15, "anisotropy_energy_meV_per_magnetic_atom": 0.016, "easy_axis": "[0.20 0 1]", "hard_axis": "[1 0 −0.85]", "direction_is_clear_of_the_k_point_error": true, "anisotropy_field_T": 0.56, "magnetic_hardness_parameter": 0.65, "bound_on_the_energy_product_kJ_per_m3": 87, "spin_magnetisation_T": 0.66, "orbital_moments_μB": {"spins along [0.20 0 1]": {"Ni1": 0.062, "Ni2": 0.069, "Ni3": 0.065, "Ni4": 0.067, "Pd1": 0.026, "Pd2": 0.026}, "spins along b": {"Ni1": 0.061, "Ni2": 0.068, "Ni3": 0.065, "Ni4": 0.066, "Pd1": 0.025, "Pd2": 0.026}}}, "structure": {"cell": {"a": 13.107, "b": 3.643, "c": 5.135, "beta": 101.85}, "sites": [["Ni", "2a", 0, 0, 0], ["Ni", "4i", 0.1998, 0, 0.5975], ["Ni", "4i", 0.3995, 0, 0.6951], ["Ni", "4i", 0.403, 0, 0.1975], ["Pd", "2c", 0, 0, 0.5], ["Pd", "4i", 0.1962, 0, 0.1059]], "relaxed_in": "r²SCAN", "starting_structure": "a calculated one from the Alexandria database"}, "ground_state": {"method": "r²SCAN", "program": "dft", "energy_above_hull_meV_per_atom": 47, "magnetic_order": "ferromagnetic"}, "notes_on_the_results": {"notes": ["Spin–orbit coupling is added to the collinear state by second variation. In r²SCAN the spin moments within atomic spheres are Ni1 0.96, Ni2 0.92, Ni3 0.94, Ni4 0.89, Pd1 0.30, Pd2 0.30 μB. The magnetic atoms are taken to be those of Ni1, Ni2, Ni3 and Ni4.", "The easiest direction is [0.20 0 1]. Spins along b cost 0.0156 meV per magnetic atom more, and along [1 0 −0.85], the hardest, 0.0228. The barrier between the first two is K = 0.146 MJ/m³, to within about 0.035 from the k-points and how they are summed.", "In meV per magnetic atom, the energy along b less that along [0.20 0 1] is made of +0.0181 from spin–orbit coupling in second variation with smearing, −0.0021 from removing the smearing and −0.0004 from the dipolar fields between the atoms (without a sample's shape). Half the change in each element's spin–orbit energy is Ni −0.0137, Pd +0.0316. That splits what two elements cause together equally between them, and would add up to the first part if second order were exact.", "Orbital moments are means over a site's atoms, projected on orthogonalised (Löwdin) atomic orbitals, in second variation, and positive where parallel to the atom's spin.", "The dipolar part is summed over the spin density of the run without spin–orbit coupling. It leaves out each atom's field on itself, taking an atom to be all the points that lie nearest to it.", "In its projected form, r²SCAN sees the spin density only along the direction that is being tested, so a tilt of the spins away from that direction has no exchange field. Symmetry lets the spins cant when they lie along some of these directions. The projected form leaves out the energy of that canting, which can exceed the whole anisotropy, and reverse its sign.", "The finest k-mesh has 10,368 points. The directions' energies are summed on it by tetrahedra, which have no smearing but converge more slowly with the k-mesh. The density, the spin and orbital moments and the elements' shares have a Gaussian smearing of 0.1 eV. The PAW data and the cutoff, of 528 eV, are the defaults of the DFT code."]}, "run_times": {"this_property": ["r²SCAN single point (10 atoms, 384 k-points, spin-polarised): 32 s on 8 vCPUs (Intel Xeon).", "NumPy and SciPy, dipolar sum over the spin density: 3 s on 8 vCPUs (Intel Xeon).", "r²SCAN single point with force-theorem magnetic anisotropy, continued from the converged state, 2 runs (10 atoms, 384 k-points, spin-polarised): 4.6 min (3,072-point k-mesh for the non-self-consistent bands) and 13 min (10,368-point k-mesh for the non-self-consistent bands) on 8 vCPUs (Intel Xeon).", "Together these used 2.4 vCPU-hours."]}}